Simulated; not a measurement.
{"formula": "BaSrYCu4O8", "space_group": "Amm2", "property": "relaxed structure and formation energy", "method": {"name": "r²SCAN", "program": "dft", "known_error": "On oxides and halides in our tests, it missed measured formation enthalpies by 0.07 eV per atom and volumes by 1% on average. Its competing phases and elements may have used any of our builds. Put on one zero, their energies agreed within 0.13 meV per atom in nine of ten, but about one magnetic run in fifty ended in another state."}, "notes": ["A learned potential took the relaxation's first steps, and DFT finished it. No distortion of lower symmetry was looked for, except any that an order of spins or orbitals brings, so the crystal may be unstable against one.", "The hull is built from a list of measured and predicted phases of these elements, in the same method. Most of those were relaxed by a learned potential and then loosely by DFT, which in a few left the potential's cell as it was.", "In our tests the cohesive energies of 22 transition metals missed by 0.4 eV per atom on average, and a compound carries its elements' errors in proportion.", "The states at the Fermi level are averaged over about 0.1 eV.", "A label such as Cu1 counts that element's sites, in the structure's order.", "Our list of phases has no other structure of this formula, so none was compared.", "The relaxed crystal is itself among the listed phases, one from the Materials Project.", "Without a U, r²SCAN can turn an insulating oxide or halide with moments into a metal.", "r²SCAN can give a metal moments that are too large, or that the real one lacks, and can choose the wrong order."], "values": {"formation_energy_eV_per_atom": -1.901, "energy_above_hull_meV_per_atom": 12, "cohesive_energy_eV_per_atom": 4.98, "band_gap_eV": 0.0, "states_at_fermi_level_per_eV_per_atom": 0.16, "unenhanced_sommerfeld_coefficient_mJ_per_K2_per_mol_of_atoms": 0.37, "density_g_per_cm3": 5.9, "volume_Å3_per_atom": 13.06, "magnetic_order": "antiferromagnetic", "kind_of_order_is_decided_in_this_method": true, "net_moment_μB_per_formula_unit": 0.0, "dimensions_of_bonding": 3, "is_polar": true, "nearest_neighbours_Å": {"Cu–O": 1.81, "Y–O": 2.37, "Ba–O": 2.72, "Sr–O": 2.72}, "neighbours": {"Ba": "10 O at 2.72 to 2.97 Å", "Sr": "10 O at 2.72 to 2.89 Å", "Y": "8 O at 2.37 to 2.41 Å [YO₈ cube]", "Cu1 and Cu4": "4 O at 1.81 to 1.93 Å [CuO₄ square, angles 86 to 94°]", "Cu2": "5 O (2 at 1.92, 2 at 1.94 and 1 at 2.32 Å) [CuO₅ square pyramid]", "Cu3": "5 O (2 at 1.91, 2 at 1.93 and 1 at 2.13 Å) [CuO₅ square pyramid]", "O1 and O3": "2 Cu at 1.92 to 1.94 Å (166° apart), 2 Y at 2.37 to 2.39 Å and 2 Ba at 2.96 to 2.97 Å", "O2 and O4": "2 Cu at 1.91 to 1.93 Å (167 to 168° apart), 2 Y at 2.40 to 2.41 Å and 2 Sr at 2.82 to 2.84 Å", "O5": "3 Cu (1 at 1.88 and 2 at 1.93 Å) and 2 Sr at 2.89 Å", "O6": "2 Cu at 1.83 and 2.32 Å (180° apart) and 4 Ba at 2.72 Å", "O7": "2 Cu at 1.81 and 2.13 Å (180° apart) and 4 Sr at 2.72 Å", "O8": "3 Cu (1 at 1.87 and 2 at 1.93 Å) and 2 Ba at 2.94 Å"}, "shortest_distances_of_other_pairs_Å": {"Cu–Cu": 2.77, "Y–Cu": 3.17, "Sr–Cu": 3.29, "Ba–Cu": 3.38, "Sr–Y": 3.54, "Ba–Y": 3.68, "Ba–Ba": 3.8, "Sr–Sr": 3.8, "Y–Y": 3.8}, "lowest_mixture_of_other_formulas": [{"formula": "Ba2YCu4O8", "space_group": "Cmmm", "share_of_atoms": 0.5, "formation_energy_eV_per_atom": -1.899, "structure_is_from": "the Materials Project"}, {"formula": "SrCuO2", "space_group": "Cmcm", "share_of_atoms": 0.267, "formation_energy_eV_per_atom": -1.941, "structure_is_from": "the Materials Project"}, {"formula": "YCu2O4", "space_group": "C2/c", "share_of_atoms": 0.233, "formation_energy_eV_per_atom": -1.91, "structure_is_from": "the Materials Project"}], "energy_above_that_mixture_meV_per_atom": 12}, "structure": {"cell": {"a": 3.801, "b": 3.844, "c": 26.808}, "sites": [["Ba", "2a", 0, 0, 0], ["Sr", "2a", 0, 0, 0.2695], ["Y", "2a", 0, 0, 0.1374], ["Cu", "2b", 0.5, 0, 0.4209], ["Cu", "2b", 0.5, 0, 0.5757], ["Cu", "2b", 0.5, 0, 0.6995], ["Cu", "2b", 0.5, 0, 0.8465], ["O", "2a", 0, 0, 0.5846], ["O", "2a", 0, 0, 0.6915], ["O", "2b", 0.5, 0, 0.0845], ["O", "2b", 0.5, 0, 0.1919], ["O", "2b", 0.5, 0, 0.3506], ["O", "2b", 0.5, 0, 0.489], ["O", "2b", 0.5, 0, 0.7791], ["O", "2b", 0.5, 0, 0.9161]], "relaxed_in": "r²SCAN", "before_relaxation": {"source": "a calculated one from the Materials Project", "space_group": "Amm2", "cell": {"a": 3.84, "b": 3.894, "c": 27.25}, "sites": [["Ba", "2a", 0, 0, 0], ["Sr", "2a", 0, 0, 0.2711], ["Y", "2a", 0, 0, 0.1373], ["Cu", "2b", 0.5, 0, 0.4232], ["Cu", "2b", 0.5, 0, 0.5748], ["Cu", "2b", 0.5, 0, 0.6999], ["Cu", "2b", 0.5, 0, 0.8475], ["O", "2a", 0, 0, 0.585], ["O", "2a", 0, 0, 0.6907], ["O", "2b", 0.5, 0, 0.0848], ["O", "2b", 0.5, 0, 0.1915], ["O", "2b", 0.5, 0, 0.3531], ["O", "2b", 0.5, 0, 0.4913], ["O", "2b", 0.5, 0, 0.7797], ["O", "2b", 0.5, 0, 0.917]]}}, "notes_on_the_results": {"notes": ["Through its 10 O, Ba shares faces with 4 Ba, 1 Y and 4 Cu, edges with 4 Cu, and corners with 4 Ba, 4 Y and 2 Cu. Through its 10 O, Sr shares faces with 4 Sr, 1 Y and 4 Cu, edges with 4 Cu, and corners with 4 Sr, 4 Y and 2 Cu. Through its 8 O, Y shares faces with 1 Ba and 1 Sr, edges with 4 Y and 8 Cu, and corners with 4 Ba and 4 Sr. Through its 4 to 5 O, each Cu shares faces with 0 to 4 Ba and 0 to 4 Sr, edges with 0 to 4 Ba, 0 to 4 Sr, 0 to 4 Y and 0 to 2 Cu, and corners with 0 to 2 Ba, 0 to 2 Sr and 3 to 5 Cu (Cu–O–Cu 166 to 180°).", "The formation energy is relative to bcc Ba, fcc Sr (ferromagnetic in r²SCAN, unlike the real metal; the moments lower that metal by about 8 meV per Sr atom), hcp Y (ferromagnetic in r²SCAN, unlike the real metal; the moments lower that metal by about 40 meV per Y atom), fcc Cu and O₂ molecules."]}, "run_times": {"relaxation_and_ground_state": ["r²SCAN single point, 11 runs (15 atoms): from 25 s (140 k-points, light settings) to 67 s (160 k-points, spin-polarised, light settings) on 4 vCPUs (AMD EPYC), summing to 8.7 min.", "r²SCAN single point, 11 runs (spin-polarised): from 16 s (15 atoms, 196 k-points, light settings) to 2.0 min (30 atoms, 242 k-points) on 16 vCPUs, summing to 8.9 min.", "r²SCAN relaxation, 3 runs (spin-polarised, 5 steps): from 34 s (15 atoms, 196 k-points) to 3.4 min (30 atoms, 242 k-points) on 16 vCPUs (AMD EPYC), summing to 4.5 min.", "r²SCAN single point with band energies (30 atoms, 242 k-points, bands at 164 k-points, spin-polarised): 3.3 min on 16 vCPUs (AMD EPYC).", "Together these used 5.0 vCPU-hours."]}}